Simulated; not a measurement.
{"formula": "Mg2Rh6N", "space_group": "Fm-3m", "property": "relaxed structure and formation energy", "method": {"name": "r²SCAN", "program": "dft", "known_error": "On alloys and other crystals with few anions or none in our tests, it missed measured formation enthalpies by 0.05 eV per atom and volumes by 1.5% on average. Its competing phases and elements may have used any of our builds. Put on one zero, their energies agreed within 0.13 meV per atom in nine of ten, but about one magnetic run in fifty ended in another state."}, "notes": ["A learned potential took the relaxation's first steps, and DFT finished it. No distortion of lower symmetry was looked for, except any that an order of spins or orbitals brings, so the crystal may be unstable against one.", "The hull is built from a list of measured and predicted phases of these elements, in the same method. Most of those were relaxed by a learned potential and then loosely by DFT, which in a few left the potential's cell as it was.", "In our tests the cohesive energies of 22 transition metals missed by 0.4 eV per atom on average, and a compound carries its elements' errors in proportion.", "The states at the Fermi level are averaged over about 0.1 eV.", "The formation energy is relative to hcp Mg, fcc Rh and N₂ molecules.", "Our list of phases has no other structure of this formula, so none was compared."], "structure": {"cell": {"a": 7.855}, "sites": [["Mg", "8c", 0.25, 0.25, 0.25], ["Rh", "24e", 0.2568, 0, 0], ["N", "4a", 0, 0, 0]], "relaxed_in": "r²SCAN", "before_relaxation": {"source": "a calculated one from the Alexandria database", "space_group": "Fm-3m", "cell": {"a": 7.951}, "sites": [["Mg", "8c", 0.25, 0.25, 0.25], ["Rh", "24e", 0.2566, 0, 0], ["N", "4a", 0, 0, 0]]}}, "values": {"formation_energy_eV_per_atom": -0.267, "energy_above_hull_meV_per_atom": 56, "cohesive_energy_eV_per_atom": 4.81, "band_gap_eV": 0.0, "states_at_fermi_level_per_eV_per_atom": 0.66, "unenhanced_sommerfeld_coefficient_mJ_per_K2_per_mol_of_atoms": 1.55, "density_g_per_cm3": 9.32, "volume_Å3_per_atom": 13.46, "magnetic_order": "none", "dimensions_of_bonding": 3, "is_polar": false, "nearest_neighbours_Å": {"Rh–N": 2.02, "Mg–Rh": 2.78}, "neighbours": {"Mg": "12 Rh at 2.78 Å [cuboctahedron]", "Rh": "1 N at 2.02 Å, 8 Rh (4 at 2.70 and 4 at 2.85 Å) and 4 Mg at 2.78 Å", "N": "6 Rh at 2.02 Å [NRh₆ octahedron]"}, "shortest_distances_of_other_pairs_Å": {"Mg–Mg": 3.93}, "lowest_mixture_of_other_formulas": [{"formula": "MgRh7", "space_group": "Fm-3m", "share_of_atoms": 0.444, "formation_energy_eV_per_atom": -0.15, "structure_is_from": "Alexandria"}, {"formula": "Mg3N2", "space_group": "Ia-3", "share_of_atoms": 0.278, "formation_energy_eV_per_atom": -0.922, "structure_is_from": "the Materials Project"}, {"formula": "Rh", "share_of_atoms": 0.278}], "energy_above_that_mixture_meV_per_atom": 56}, "notes_on_the_results": {"notes": ["No lower state came from starting with parallel spins."]}, "run_times": {"relaxation_and_ground_state": ["The learned potential PET-MAD, first guess at the structure, which DFT may not use (9 atoms): 13 s on 4 vCPUs (AMD EPYC).", "r²SCAN single point, 5 runs (9 atoms): from 6 s (7×7×7 k-mesh, light settings) to 8 s (7×7×7 k-mesh, spin-polarised, light settings) on 4 vCPUs (AMD EPYC), summing to 38 s.", "r²SCAN relaxation (9 atoms, 7×7×7 k-mesh, 4 steps): 9 s on 4 vCPUs (AMD EPYC).", "r²SCAN single point with band energies (9 atoms, 7×7×7 k-mesh, bands at 72 k-points): 12 s on 4 vCPUs (AMD EPYC).", "Together these used 4.8 vCPU-minutes."]}}